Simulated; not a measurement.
{"formula": "AgZnPS4", "space_group": "Pna2_1", "property": "self-trapping of a carrier as a small polaron", "of": {"carrier": "hole"}, "method": {"name": "r²SCAN supercell at one k-point, searched from several distortions in PBEsol, with the carrier's self-interaction avoided by taking its energy from an orbital of the distorted, neutral cell and its forces from a run with a twentieth of it, and corrected for the cell's size", "program": "VASP 6.6.1, with our DFT code for the permittivities, and pydefect 0.10.1 for the correction", "known_error": "In 34 cases in oxides and halides, of which only three were free holes, it agreed with measurement on whether a carrier traps itself."}, "notes": ["A starting distortion around a single atom was calculated for S and Ag, and for no other element. A lower state may have been missed, since the starting structures covered three of the four sites of S.", "The remaining notes are on the crystal's structure and ground state.", "r²SCAN puts Cu's and Ag's filled d levels too high, so such a compound's gap is typically 0.6 to 1.1 eV too narrow, and can close."], "structure": {"cell": {"a": 12.589, "b": 7.609, "c": 6.117}, "sites": [["Ag", "4a", 0.0731, 0.2195, 0], ["Zn", "4a", 0.1589, 0.4846, 0.4966], ["P", "4a", 0.0952, 0.7314, 0.9945], ["S", "4a", 0.0624, 0.2326, 0.4133], ["S", "4a", 0.113, 0.7482, 0.3295], ["S", "4a", 0.168, 0.9465, 0.8549], ["S", "4a", 0.1696, 0.5099, 0.881]], "relaxed_in": "r²SCAN", "starting_structure": "a measured one from the Crystallography Open Database"}, "values": {"trapping_energy_eV": 0.0}, "ground_state": {"method": "r²SCAN", "program": "our DFT code", "energy_above_hull_meV_per_atom": 0, "magnetic_order": "none"}, "notes_on_the_results": {"notes": ["The supercell has 56 atoms, and its images lie 9.8 Å apart. In that cell, at one mean-value k-point, away from Γ, VASP relaxed six starting distortions with PBEsol, and then with r²SCAN the lowest that stayed localised and the likeliest that didn't. In r²SCAN, at that k-point, the undistorted cell's highest filled orbital is 60% on S and 38% on Ag, counting only what lies within spheres about the atoms. The hole's level is the energy of the highest filled orbital of the distorted, neutral cell.", "A localised hole is only metastable, and costs 0.03 eV more than a free one at the valence-band top. So the trapping energy is given as 0, though that cost is within this method's error. Its level lies 0.18 eV above that edge, and the distortion costs 0.21 eV.", "20% of its orbital is on one Ag, with 16% on another Ag and 40% in all on four S, up to 6.0 Å away. The first Ag's 4 bonds to S, of 2.53 to 2.62 Å, change by between −0.04 and +0.11 Å.", "These energies already include pydefect's correction for the cell's small size, mostly for the ions' polarisation beyond it. It lowers the hole's energy by 0.09 eV and deepens its level by 0.17 eV, but those parts depend on the supercell, and only the totals belong to the crystal. The correction uses a high-frequency permittivity of 5.6 to 5.9 by axis, and a static permittivity of 8.4 to 8.7 by axis."]}, "run_times": {"this_property": ["Our DFT code, r²SCAN single point (28 atoms, 18 k-points): 26 s on 4 vCPUs (AMD EPYC).", "Our DFT code, r²SCAN DFPT Γ-point phonons, permittivity and Born charges with their ground state (28 atoms, 36 k-points, further k-points of its own for the field's response): 5.1 min on 16 vCPUs (AMD EPYC).", "pydefect, finite-size charge corrections, 8 runs: 2 to 5 s each on 4 vCPUs, summing to 27 s."]}}